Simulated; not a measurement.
{"formula": "C12H14N2O8S2", "space_group": "P2_1/c", "property": "orbital make-up of the electronic states", "method": {"name": "r²SCAN+rVV10, with Löwdin's projections of the states", "program": "our DFT code", "known_error": "In our tests on 61 crystals, our DFT code and VASP agreed within 0.05 eV on a centre and 1 point on a share nine times in ten, but another choice of orbitals often changes a share by 10 to 60% of itself, and typically moves a centre by 0.1 eV, or by 0.3 for an early metal's d and 0.7 for a metal's p."}, "notes": ["Our DFT code projects the states on free atoms' orbitals, made orthogonal by Löwdin's method, and our own script averages over energy, so counts and shares are approximate.", "A shell's centre is the mean energy of the middle 80% of its filled states, over all its element's atoms, and its marks are the means around their 10% and 90% points. Its count includes its share of the bonds, so a formally empty shell has one too.", "Energies are from the valence-band top, and states are counted down to −12 eV. A shell may have gaps between its marks, so its centre is a mean and needn't be a level. Weight in a distant band can pull a mark far out, and the centre too.", "The shares of the highest filled and the lowest empty state are means over any states that are degenerate with them. Those within 0.3 eV can differ, since a flatter band nearby can outweigh that state.", "The rest of the states lies in shells that aren't named, such as most elements' outer s, or in no orbital, as between the atoms.", "The remaining notes are on the crystal's structure and ground state.", "In a crystal of molecules, the gap in r²SCAN+rVV10 was typically 35 to 45% narrower than by G₀W₀ in our tests."], "caution": "Some of these results are doubtful; see the notes after them.", "values": {"filled_shells": {"C 2p": {"electrons_per_atom": 2.9, "centre_eV": -4.79, "lower_mark_eV": -9.5, "upper_mark_eV": -1.3}, "H 1s": {"electrons_per_atom": 0.7, "centre_eV": -5.53, "lower_mark_eV": -9.9, "upper_mark_eV": -3.0}, "O 2p": {"electrons_per_atom": 4.7, "centre_eV": -2.77, "lower_mark_eV": -6.9, "upper_mark_eV": -0.2}, "N 2p": {"electrons_per_atom": 3.1, "centre_eV": -6.44, "lower_mark_eV": -11.4, "upper_mark_eV": -2.0}, "S 3p": {"electrons_per_atom": 1.3, "centre_eV": -5.74, "lower_mark_eV": -8.4, "upper_mark_eV": -3.1}}, "shares_within_0.3_eV_of_the_valence_band_top_percent": {"O 2p": 97, "C 2p": 2, "the rest": 1}, "shares_within_0.3_eV_of_the_conduction_band_bottom_percent": {"C 2p": 74, "N 2p": 21, "H 1s": 1, "O 2p": 1, "the rest": 4}, "shares_of_the_highest_filled_state_percent": {"O 2p": 95, "C 2p": 4, "the rest": 1}, "shares_of_the_lowest_empty_state_percent": {"C 2p": 74, "N 2p": 20, "H 1s": 1, "the rest": 4}}, "structure": {"cell": {"a": 8.582, "b": 8.328, "c": 10.051, "beta": 90.04}, "sites": [["C", "4e", -0.0067, 0.0494, 0.0635], ["C", "4e", 0.2383, -0.0268, 0.797], ["C", "4e", 0.254, 0.6699, 0.4984], ["C", "4e", 0.3941, 0.5543, 0.2724], ["C", "4e", 0.4092, 0.7015, 0.4769], ["C", "4e", 0.481, 0.6426, 0.3632], ["H", "4e", 0.039, 0.5156, 0.6484], ["H", "4e", 0.0546, 0.1634, 0.0541], ["H", "4e", 0.1642, 0.0413, 0.7308], ["H", "4e", 0.1903, 0.7115, 0.5846], ["H", "4e", 0.3962, 0.1644, 0.1533], ["H", "4e", 0.4458, -0.0044, 0.6833], ["H", "4e", 0.4746, 0.7286, 1.0481], ["O", "4e", 0.0787, 0.2071, 0.3258], ["O", "4e", 0.0459, 0.5461, 0.9508], ["O", "4e", 0.269, 0.1367, 0.4959], ["O", "4e", 0.2467, -0.0282, 0.2946], ["N", "4e", 0.1719, 0.5832, 0.4093], ["S", "4e", 0.1731, 0.0825, 0.3862]], "relaxed_in": "r²SCAN+rVV10", "starting_structure": "a measured one from the Crystallography Open Database"}, "ground_state": {"method": "r²SCAN+rVV10", "program": "our DFT code", "energy_above_hull_meV_per_atom": 301, "magnetic_order": "none"}, "notes_on_the_results": {"notes": ["What a shell has below the lowest energy that is counted, as in the 2s bands of N, O and F, is left out, so its count can be short. That limit may run through a band here, so the marks and centres of N 2p may depend on it.", "The remaining notes are on the crystal's structure and ground state.", "The crystal's relaxation moved far from the starting structure.", "Its volume ends 7% smaller and its cell's b ends 14% shorter than in the measured structure from which it began. The calculation leaves out thermal and zero-point expansion."]}, "run_times": {"this_property": ["Our DFT code, r²SCAN+rVV10 single point with density of states (76 atoms, 3×3×3 k-mesh, 294-point k-mesh for the density of states): 3.6 min on 16 vCPUs (Intel Xeon)."]}}